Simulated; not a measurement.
{"formula": "UPt", "space_group": "Cmcm", "property": "orbital make-up of the electronic states", "method": {"name": "r²SCAN, with Löwdin's projections of the states", "program": "our DFT code", "known_error": "In our tests on 61 crystals, our DFT code and VASP agreed within 0.05 eV on a centre and 1 point on a share nine times in ten, but another choice of orbitals often changes a share by 10 to 60% of itself, and typically moves a centre by 0.1 eV, or by 0.3 for an early metal's d and 0.7 for a metal's p."}, "notes": ["Our DFT code projects the states on free atoms' orbitals, made orthogonal by Löwdin's method, and our own script averages over energy, so counts and shares are approximate.", "A shell's centre is the mean energy of the middle 80% of its filled states, over all its element's atoms, and its marks are the means around their 10% and 90% points. Its count includes its share of the bonds, so a formally empty shell has one too.", "Energies are from the Fermi level, and states are counted down to −12 eV, or −17 for U 6d. A shell may have gaps between its marks, so its centre is a mean and needn't be a level. Weight in a distant band can pull a mark far out, and the centre too.", "In reality the 5f states of U are much changed by spin–orbit coupling and by correlation, which are left out, so their figures are only a rough guide.", "Densities of states are of both spins, and are converged to about 5%, except beside narrow peaks and in dips. Those at the Fermi level are averaged over about 0.1 eV, so beside a steep edge they take in its tail.", "The rest of the states lies in shells that aren't named, such as most elements' outer s, or in no orbital, as between the atoms. Most metals' empty p shells aren't projected on, so their neighbours' counts and shares take in part of that weight.", "The d shell of U is wide enough to take in part of the neighbours' states, so its weight in the filled states and at the Fermi level can be too high.", "These states are calculated without spin–orbit coupling, which would split Pt 5d.", "The remaining notes are on the crystal's structure and ground state.", "A partly filled 5f shell has several states in r²SCAN, and a calculation can end in one that is up to 0.1 eV per atom above the lowest, with another gap and another ranking of the magnetic orders. In our tests, r²SCAN's volumes for metals with moments on uranium ran from 4% too small to 7% too large. An order of the 5f electrons can distort a crystal far more here than it really does: in our tests it strained a cubic one by 3.5%.", "DFT can miss strong correlation in the 5f bands of uranium, so the real states at the Fermi level may be quite different.", "r²SCAN can give a metal moments that are too large, or that the real one lacks, and can choose the wrong order."], "caution": "The crystal's structure or ground state is in some doubt; see the notes after the results.", "structure": {"cell": {"a": 3.941, "b": 10.724, "c": 4.334}, "sites": [["U", "4c", 0, 0.1339, 0.25], ["Pt", "4c", 0, 0.4037, 0.25]], "relaxed_in": "r²SCAN", "starting_structure": "a calculated one from the Materials Project"}, "values": {"filled_shells": {"U 6d": {"electrons_per_atom": 2.6, "centre_eV": -2.96, "lower_mark_eV": -5.4, "upper_mark_eV": -0.4}, "U 5f": {"electrons_per_atom": 2.9, "centre_eV": -0.68, "lower_mark_eV": -3.1, "upper_mark_eV": -0.2}, "Pt 5d": {"electrons_per_atom": 8.7, "centre_eV": -4.0, "lower_mark_eV": -5.1, "upper_mark_eV": -2.9}}, "states_at_the_fermi_level_per_eV_per_atom": 1.17, "mean_states_per_eV_per_atom_in_ranges_from_the_fermi_level": {"−1.5 to 0 eV": 1.28, "−0.3 to 0 eV": 1.74, "0 to 0.3 eV": 1.06, "0 to 1.5 eV": 1.76}, "shares_at_the_fermi_level_percent": {"U 5f": 61, "U 6d": 23, "Pt 5d": 8, "the rest": 9}, "states_at_the_fermi_level_per_eV_per_atom_of_its_element": {"U 6d": 0.53, "U 5f": 1.43, "Pt 5d": 0.18}}, "ground_state": {"method": "r²SCAN", "program": "our DFT code", "energy_above_hull_meV_per_atom": 0, "magnetic_order": "antiferromagnetic"}, "notes_on_the_results": {"notes": ["Within 1.5 eV of the Fermi level the density of states, per eV and atom and averaged over about 0.1 eV, is highest (3.95) at +1.45 eV. Within 1.5 eV of the Fermi level it is lowest (0.25) at the lower end of that range.", "The remaining notes are on the crystal's structure and ground state.", "The crystal's relaxation began in space group P2_1 with 16 atoms in the primitive cell, and ended within 0.03 Å of the higher symmetry of space group Cmcm.", "The ground state's moments on uranium are the spins alone, without the orbital moments that spin–orbit coupling brings. The real moments on uranium, and their order, may be quite different, and in many such metals they vanish."]}, "run_times": {"this_property": ["Our DFT code, r²SCAN single point with density of states (16 atoms, 144 k-points, 726-point k-mesh for the density of states, spin-polarised): 4.2 min on 16 vCPUs (AMD EPYC)."]}}